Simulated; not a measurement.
{"formula": "Zr4CoCu", "space_group": "P4/mmm", "property": "relaxed structure and formation energy", "method": {"name": "r²SCAN", "program": "dft", "known_error": "On magnetic metals in our tests, it missed measured formation enthalpies by 0.08 eV per atom and volumes by 2% on average. Its competing phases and elements may have used any of our builds. Put on one zero, their energies agreed within 0.13 meV per atom in nine of ten, but about one magnetic run in fifty ended in another state."}, "notes": ["The hull is built from a list of measured and predicted phases of these elements, in the same method. Most of those were relaxed by a learned potential and then loosely by DFT, which in a few left the potential's cell as it was.", "In our tests the cohesive energies of 22 transition metals missed by 0.4 eV per atom on average, and a compound carries its elements' errors in proportion.", "The states at the Fermi level are averaged over about 0.1 eV.", "A label such as Zr1 counts that element's sites, in the structure's order.", "The formation energy is relative to ω-Zr (lower in r²SCAN than its usual form), ferromagnetic fcc Co (lower in r²SCAN than its usual form) and fcc Cu.", "r²SCAN puts the magnetic metals Cr, Fe and Co too low in energy beside many of their compounds, so one that has been made can seem unstable, most of all where that element is among its competing phases. In our tests, the formation energies of CoSb, Co₂P, Zr₂Co, HfCo₂, FeGe, FeSi and Cr₃Si lay about 0.1 to 0.2 eV per atom above measured ones, but those of Pt's alloys with Cr or Fe (CrPt₃, FePt, FePt₃ and Fe₃Pt) lay about as far below.", "r²SCAN can give a metal moments that are too large, or that the real one lacks, and can choose the wrong order."], "caution": "Some of these results are doubtful; see the notes after them.", "structure": {"cell": {"a": 3.216, "c": 11.034}, "sites": [["Zr", "2g", 0, 0, 0.3429], ["Zr", "2h", 0.5, 0.5, 0.1474], ["Co", "1a", 0, 0, 0], ["Cu", "1d", 0.5, 0.5, 0.5]], "relaxed_in": "r²SCAN", "before_relaxation": {"source": "a guess, made by putting other elements into a structure that a learned potential had relaxed, and scaling its cell", "space_group": "P4/mmm", "cell": {"a": 3.177, "c": 11.147}, "sites": [["Zr", "2g", 0, 0, 0.3234], ["Zr", "2h", 0.5, 0.5, 0.1381], ["Co", "1a", 0, 0, 0], ["Cu", "1d", 0.5, 0.5, 0.5]]}}, "values": {"formation_energy_eV_per_atom": -0.157, "energy_above_hull_meV_per_atom": 13, "cohesive_energy_eV_per_atom": 5.39, "band_gap_eV": 0.0, "states_at_fermi_level_per_eV_per_atom": 0.61, "unenhanced_sommerfeld_coefficient_mJ_per_K2_per_mol_of_atoms": 1.43, "density_g_per_cm3": 7.09, "volume_Å3_per_atom": 19.02, "magnetic_order": "antiferromagnetic", "kind_of_order_is_decided_in_this_method": false, "net_moment_μB_per_formula_unit": 0.0, "dimensions_of_bonding": 3, "is_polar": false, "nearest_neighbours_Å": {"Zr–Co": 2.8, "Zr–Cu": 2.86}, "neighbours": {"Zr1": "4 Cu at 2.86 Å and 9 Zr (4 at 3.13, 4 at 3.22 and 1 at 3.47 Å)", "Zr2": "4 Co at 2.80 Å and 9 Zr (4 at 3.13, 4 at 3.22 and 1 at 3.25 Å)", "Co": "8 Zr at 2.80 Å and 4 Co at 3.22 Å", "Cu": "8 Zr at 2.86 Å and 4 Cu at 3.22 Å [distorted cuboctahedron]"}, "lowest_mixture_of_other_formulas": [{"formula": "Zr2Cu", "space_group": "I4/mmm", "share_of_atoms": 0.5, "formation_energy_eV_per_atom": -0.128, "structure_is_from": "the Materials Project"}, {"formula": "ZrCo", "space_group": "Pm-3m", "share_of_atoms": 0.333, "formation_energy_eV_per_atom": -0.318, "structure_is_from": "the Materials Project"}, {"formula": "Zr", "share_of_atoms": 0.167}], "energy_above_that_mixture_meV_per_atom": 13}, "notes_on_the_results": {"notes": ["DFT reaches this structure both by itself and after a learned potential has taken the relaxation's first steps. No distortion of lower symmetry was looked for, except any that an order of spins or orbitals brings, so the crystal may be unstable against one.", "Another structure of this formula, one from Alexandria in space group P4/mcc, lies 16 meV per atom above the crystal.", "The magnetic order is undecided, since the lowest states are too close to rank with confidence."]}, "run_times": {"relaxation_and_ground_state": ["The learned potential PET-OMat, first guess at the structure, which DFT may not use (6 atoms): 9 s on 4 vCPUs (AMD EPYC).", "r²SCAN single point, 13 runs: from 5 s (6 atoms, 100 k-points, spin-polarised) to 18 s (6 atoms, 968 k-points, spin-polarised) on 4 vCPUs (Intel Xeon), summing to 2.4 min.", "r²SCAN single point, 7 runs (spin-polarised): from 7 s (12 atoms, 200 k-points, light settings) to 89 s (24 atoms, 242 k-points) on 16 vCPUs, summing to 3.7 min.", "r²SCAN relaxation (6 atoms, 324 k-points, spin-polarised, 5 steps): 10 s on 16 vCPUs (AMD EPYC).", "r²SCAN relaxation (6 atoms, 144 k-points, spin-polarised, 5 steps): 13 s on 4 vCPUs (Intel Xeon).", "r²SCAN single point with band energies (12 atoms, 484 k-points, bands at 120 k-points, spin-polarised): 81 s on 16 vCPUs (Intel Xeon).", "Together these used 95 vCPU-minutes."]}}